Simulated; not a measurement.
{"formula": "NbCoPd", "space_group": "Cmcm", "property": "electric field gradients and quadrupole couplings", "method": {"name": "r²SCAN", "program": "our DFT code", "known_error": "In our tests on 74 crystals, none a known magnet or with a U, 83 quadrupole couplings lay typically 10% from the measured ones, but small ones can be far off, and in four salts with nearly degenerate d orbitals Fe's Mössbauer splittings were mostly 1.6 to 3 times too large."}, "notes": ["The gradients are for atoms at rest. Vzz is the tensor's principal value of largest size. A coupling is the size of eQVzz/h, for the isotope's tabulated quadrupole moment Q (Stone, IAEA, INDC(NDS)-0833, 2021).", "The gradient at Pd is what is left of large parts that cancel. In our repeats of gradients over 0.3 × 10²¹ V/m² that passed our other checks, our DFT code's and VASP's sizes differed by over a quarter at 3 of 36 sites of Pd and 12 of 55 of Pt.", "The gradients are those of the magnetic state, whose order, uneven filling of the orbitals or slight distortion can give a site a gradient or an asymmetry that the structure's symmetry forbids. Where it makes a site's atoms differ, the largest is given. An NQR line leaves out the hyperfine field of that order, which would split it.", "The remaining notes are on the crystal's structure and ground state.", "r²SCAN puts the magnetic metals Cr, Fe and Co too low in energy beside many of their compounds, so one that has been made can seem unstable, most of all where that element is among its competing phases.", "r²SCAN can give a metal moments that are too large, or that the real one lacks, and can choose the wrong order."], "caution": "Some of these results are doubtful; see the notes after them.", "values": {"sites": {"Nb": {"Vzz_1e21_V_per_m2": -0.36, "asymmetry": 0.92, "Vzz_axis": "along c", "isotope": "93Nb", "quadrupole_coupling_size_MHz": 2.81, "highest_NQR_line_MHz": 0.435}, "Co": {"Vzz_1e21_V_per_m2": -2.97, "asymmetry": 0.59, "isotope": "59Co", "quadrupole_coupling_size_MHz": 30.2, "highest_NQR_line_MHz": 6.23}, "Pd": {"Vzz_1e21_V_per_m2": 5.4, "asymmetry": 0.7, "isotope": "105Pd", "quadrupole_coupling_size_MHz": 86.1, "highest_NQR_line_MHz": 24.0}}}, "structure": {"cell": {"a": 3.031, "b": 13.263, "c": 4.305}, "sites": [["Nb", "4c", 0, 0.095, 0.25], ["Co", "4c", 0, 0.4408, 0.25], ["Pd", "4c", 0, 0.7743, 0.25]], "relaxed_in": "r²SCAN", "starting_structure": "a calculated one from the Alexandria database"}, "ground_state": {"method": "r²SCAN", "program": "our DFT code", "energy_above_hull_meV_per_atom": 26, "magnetic_order": "antiferromagnetic"}, "notes_on_the_results": {"notes": ["By Löwdin's projections, Nb's d orbitals hold 4.35 electrons, and dxy + dx²−y² − (dxz + dyz)/2 − dz² is +0.01, with z along the axis of Vzz. These counts move charge from anions to cations, so they compare only between sites with like neighbours, and to about 0.03 electron. A positive imbalance makes Vzz more positive, but uneven p orbitals, which aren't counted, often outweigh it.", "At Co and Pd, a coarser mesh of k-points may change the gradient by up to a quarter, or by 0.04 × 10²¹ V/m² where it is small.", "Where the asymmetry is near 1, Vzz's sign and axis say little."]}, "run_times": {"this_property": ["Our DFT code, r²SCAN single point with electric field gradients, 2 runs (6 atoms, spin-polarised): 1.8 min (2,304 k-points) and 3.1 min (4,480 k-points) on 16 vCPUs (AMD EPYC).", "Our DFT code, r²SCAN single point (6 atoms, 1,080 k-points, spin-polarised): 3.2 min on 4 vCPUs (AMD EPYC).", "Together these used 91 vCPU-minutes."]}}